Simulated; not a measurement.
{"property": "core-level binding energies and their shifts (XPS)", "surface": "amorphous Al₂O₃ with 7.2 OH per nm²", "species": "BMe3 (trimethylborane), adsorbed whole. Its B is bonded to 1 O of the surface.", "structure_from": "r²SCAN+rVV10 in our DFT code relaxed it, after a search with a learned potential. It's the lowest structure found in which the adsorbate stays whole, and its reactions, which may lead lower, weren't searched for. In that functional it lies at -0.99 eV from the clean slab and the free adsorbate.", "series": ["Core levels after adsorption of compounds of B on amorphous Al₂O₃ with 7.2 OH per nm², changing the ligands", "Core levels after adsorption of the compounds MMe3 on amorphous Al₂O₃ with 7.2 OH per nm², changing the central atom M", "Core levels after adsorption of BMe3 on hydroxylated amorphous oxides, changing the oxide"], "slab": "The slab was cut from a glass that the learned potential PET-MAD-S 1.6 quenched from the melt, and that r²SCAN+rVV10 relaxed to zero stress. Its lower part is held, and carries three split water molecules. That potential placed the water, and annealed the slab, and r²SCAN+rVV10 then chose among several forms. Here its cell has 36 Al, 61 O, 23 H, B and 3 C in all, on 1.11 nm², which makes 0.90 of the added species per nm². This is one patch of 1.1 nm² of one glass, whose sites differ from each other and from other patches'. The clean face is metastable, as a rearranged form of a slab of 111 atoms lies about 1.0 eV lower in r²SCAN+rVV10.", "definition": "A binding energy is the energy that takes one electron out of that atom's core shell, with the other electrons relaxed and the nuclei held, as in the main line of an X-ray photoelectron spectrum (XPS). It counts from the clean face's vacuum level, with the substrate's own lines held where they are on the clean face, as spectra are aligned in practice. A measured spectrum counts from the sample's Fermi level, and so lies several eV lower, so it's the distances between the lines here, the substrate's included, that compare with one. A shift is this line less the other, so that a positive one is a higher binding energy. Its initial-state part is the change in the depth of the shell's Kohn–Sham level without a hole, and its final-state part is the rest, which is negative where the hole is better screened. Satellites, multiplets and vibrations are left out.", "method": "Plane-wave PAW DFT in VASP 6.6.1, in r²SCAN, HSE06 and PBEsol, all on that one structure, with a cutoff of 450 eV, real-space projectors, Gaussian smearing of 0.05 eV, the Γ point, and the Coulomb kernel cut off across the vacuum. The PAW files are Al_GW, O, H, B and C. Each energy is the difference of two self-consistent total energies, with and without the hole (ΔSCF). The hole is spherical and has no spin, and the rest of the core is frozen. The runs have no spin. The electron leaves the slab. Our own classical correction turns the thin slab, with a hole in every cell, into a thick solid with one hole. It treats the hole as a charge in a layered dielectric (after Komsa and Pasquarello, Phys. Rev. Lett. 110, 095505, 2013), whose permittivity is the slab's own answer to a field in r²SCAN. With a hole the bands' fillings are held, with few or no empty bands, so VASP's warnings of too few bands and of their order are expected. The energy is minimised until a step gains under 3 meV, or for at most 16 steps (twice, if those still gain over 30), in PBEsol from the ground state's orbitals, and then in each other functional from the last one's. That aims at the state which grows out of the ground state, though where the hole pulls an empty level down, electrons can drift into it. Charges are Bader's, from critic2, and count the hole's own. They're only a rough guide to a shift, since a hole makes its atom's basin swell, and the border between two atoms of one element moves easily. So a species' gain of Bader electrons overstates what the hole draws from the slab, most of all where its atom is bonded to the surface. A bond here is a distance within about 0.4 Å of the sum of two covalent radii.", "scale": "The calculation gives only differences, so each functional is made to match one measured line of each element, which no shift depends on: B 1s at 199.98 eV in BCl3 gas (as given by Beach, 1985); C 1s at 290.84 eV in CH4 gas (as given by Wang and Chong, 2025); O 1s at 539.9 eV in H2O gas (as given by Ozaki et al., 2016); Al 2p3/2 at 72.7 eV from the Fermi level in aluminium (as given by Preobrajenski et al., 2021), with HSE06 made to match r²SCAN on AlCl3 gas instead. ", "known_errors": "Our lab check was on OH, water and small molecules on oxides, half of them on TiO₂. r²SCAN missed 14 measured shifts between two lines of one element in one sample by 0.30 eV on average, or 11% of their mean size (HSE06 by 0.31 eV and PBEsol by 0.29 eV), and by 1.1 at most, and had the right sign in 14 of the 14 of 0.2 eV or more. It missed 4 distances between lines of unlike elements by 0.34 eV on average, or 0.16% (HSE06 by 0.26 eV and PBEsol by 0.53 eV), and by 0.5 at most. That met our own marks. It had no case like this one, with such a species on this sort of substrate, so these values' errors may be larger. The scale of Al is set in a metallic crystal, and carries over to other materials less well. On such scales r²SCAN's binding energies of gases were off from measurements by -0.1 to +0.1 eV for Sn, -1.2 to -0.3 eV for Ti, -1.1 to -0.3 eV for Cr, +0.3 to +0.4 eV for Fe and +0.2 to +0.9 eV for Co (at most 0.3%), and no other element was tested. A distance between such a line and another element's has that error too, and shifts between like compounds should be surer. On the molecules by which we chose the PAW files, r²SCAN's shifts differed on average from those of all-electron PySCF, whose whole core relaxes, by 0.10 eV for B (3%; 5 molecules; 0.12 eV in the final-state part alone), 0.05 eV for C (1%; 10 molecules; 0.03 eV in the final-state part alone), 0.03 eV for O (2%; 8 molecules; 0.05 eV in the final-state part alone) and 0.15 eV for Al (6%; 6 molecules; 0.09 eV in the final-state part alone). In tests on a few insulators and semiconductors, a line moved by 0.03 eV on average and 0.16 at most with the holes twice as far apart, at the same coverage (21 holes, in PBEsol); by 0.03 eV on average and 0.10 at most with a thicker slab (9 holes, in PBEsol); by 0.01 eV on average and 0.08 at most with a finer k-mesh (15 holes, in PBEsol); by 0.03 eV on average and 0.13 at most with a cutoff of 600 eV and exact projectors (9 holes, in r²SCAN). Between our thin slabs of one compound, the distance of the substrate's own lines from each other varies by up to about 0.4 eV (0.7 in SrTiO₃). No shift of a surface species from a free molecule was checked against measurements, and such a one also has the error of the face's vacuum level. The lines are for this coverage, and include the field of the species in the other cells. In three PBEsol tests outside metals, a quarter of the coverage moved a line by 0.14 to 0.37 eV, or 14 to 27% of the species' change to the vacuum level. A line also depends on its structure: bonds 0.02 Å shorter moved one molecule's Hf 4f by 0.22 eV.", "substrate": {"about": "Its own lines are of a hole on one atom near the clean slab's middle, which is only 5 Å under its outermost atoms, moved by their initial-state shifts to the mean of that element's atoms there.", "binding_energy_eV": {"Al 2p3/2": {"r²SCAN": 79.2, "HSE06": 79.16, "PBEsol": 78.93}, "O 1s": {"r²SCAN": 536.03, "HSE06": 535.99, "PBEsol": 536.04}}, "standard_deviation_of_those_atoms'_levels_in_r²SCAN_eV": {"Al": 0.38, "O": 0.44}, "electronic_permittivity_in_the_slab's_middle_in_r²SCAN": 2.8, "change_of_the_vacuum_level_from_the_clean_face's_in_r²SCAN_eV": 0.59}, "lines": [{"line": "B 1s", "atom": "B1", "which_is": "B in BMe3, bonded to 3 C, and to O of the surface", "atoms_like_it_with_itself": 1, "bond_lengths_ang": {"C": [1.61, 1.62, 1.63], "surface O": [1.64]}, "height_over_the_clean_face's_outermost_heavy_atom_ang": 0.7, "binding_energy_eV": {"r²SCAN": 193.83, "HSE06": 193.68, "PBEsol": 194.04}, "shifts": [{"from": "free BMe3's B bonded to 3 C", "eV": {"r²SCAN": -2.09, "HSE06": -2.16, "PBEsol": -2.12}, "initial-state_part_in_r²SCAN_eV": -0.71, "final-state_part_in_r²SCAN_eV": -1.38}], "in_r²SCAN": {"bader_charge_without_and_with_the_hole_e": [2.03, 0.42], "species'_gain_of_bader_electrons_with_the_hole": 0.32, "correction_for_the_hole's_images_already_included_eV": 3.11}}, {"line": "C 1s", "atom": "C2", "which_is": "C in BMe3, bonded to 3 H and B", "atoms_like_it_with_itself": 1, "bond_lengths_ang": {"H": [1.09, 1.1, 1.1], "B": [1.61]}, "height_over_the_clean_face's_outermost_heavy_atom_ang": 2.0, "binding_energy_eV": {"r²SCAN": 288.11, "HSE06": 288.12, "PBEsol": 288.16}, "shifts": [{"from": "free BMe3's C bonded to 3 H and B", "eV": {"r²SCAN": -1.78, "HSE06": -1.79, "PBEsol": -1.79}, "initial-state_part_in_r²SCAN_eV": -0.94, "final-state_part_in_r²SCAN_eV": -0.84}], "in_r²SCAN": {"bader_charge_without_and_with_the_hole_e": [-0.56, -1.32], "species'_gain_of_bader_electrons_with_the_hole": 0.07, "correction_for_the_hole's_images_already_included_eV": 3.28}}, {"line": "C 1s", "atom": "C3", "which_is": "C in BMe3, bonded to 3 H and B", "atoms_like_it_with_itself": 2, "bond_lengths_ang": {"H": [1.09, 1.1, 1.1], "B": [1.62]}, "height_over_the_clean_face's_outermost_heavy_atom_ang": 0.5, "binding_energy_eV": {"r²SCAN": 288.25, "HSE06": 288.26, "PBEsol": 288.29}, "shifts": [{"from": "free BMe3's C bonded to 3 H and B", "eV": {"r²SCAN": -1.64, "HSE06": -1.65, "PBEsol": -1.66}, "initial-state_part_in_r²SCAN_eV": -0.53, "final-state_part_in_r²SCAN_eV": -1.11}], "in_r²SCAN": {"bader_charge_without_and_with_the_hole_e": [-0.57, -1.31], "species'_gain_of_bader_electrons_with_the_hole": 0.09, "range_of_the_like_atoms'_initial-state_shifts_from_this_one_eV": [0.0, 0.07], "correction_for_the_hole's_images_already_included_eV": 3.08}}, {"line": "O 1s", "atom": "O4", "which_is": "surface O bonded to H and Al, and to B of the species", "atoms_like_it_with_itself": 1, "bond_lengths_ang": {"H": [0.96], "Al": [1.85], "species B": [1.64]}, "height_over_the_clean_face's_outermost_heavy_atom_ang": -0.6, "binding_energy_eV": {"r²SCAN": 537.34, "HSE06": 537.32, "PBEsol": 537.36}, "shifts": [{"from": "the substrate's own line", "eV": {"r²SCAN": 1.31, "HSE06": 1.33, "PBEsol": 1.32}, "initial-state_part_in_r²SCAN_eV": 0.62, "final-state_part_in_r²SCAN_eV": 0.69}], "in_r²SCAN": {"bader_charge_without_and_with_the_hole_e": [-1.47, -0.9], "correction_for_the_hole's_images_already_included_eV": 2.96}}], "agreement_of_the_functionals": {"shifts_whose_sign_they_agree_on": 4, "shifts_whose_sign_they_disagree_on": 0, "their_mean_span": "0.03 eV, or 2% of the shifts' mean size"}, "clean_face's_top_atoms'_binding_energies_in_r²SCAN_eV": ["O bonded to H and 2 Al, 1.3 Å deep: 537.32", "O bonded to H and 2 Al, 2.4 Å deep: 537.54", "O bonded to H and Al, 0.0 Å deep: 536.31", "O bonded to H and Al, 0.5 Å deep: 537.19", "O bonded to H and 3 Al, 2.9 Å deep: 537.35", "O bonded to 3 Al, 2.8 Å deep: 535.97", "O bonded to 3 Al, 2.8 Å deep: 536.76", "O bonded to 2 Al, 2.5 Å deep: 535.84"], "structure": {"about": "In Å, with z along the outward normal. The atoms with lines are numbered, and the rest of the species and the slab's nearest atoms follow.", "cell_ang": [[10.363, 0.0, 0.0], [-0.074, 10.699, 0.0], [0.0, 0.0, 25.0]], "atoms": ["B1 0.00 0.00 0.00", "C2 0.38 -0.83 1.32", "C3 -1.58 0.33 -0.12", "O4 0.35 -1.04 -1.22", "H 0.15 -0.27 2.23", "H 1.45 -1.08 1.37", "H -0.17 -1.78 1.41", "H -1.90 1.02 0.66", "H -1.87 0.82 -1.07", "H -2.19 -0.59 0.01", "C 0.93 1.33 -0.18", "H 0.90 1.88 0.77", "H 0.60 2.07 -0.92", "H 1.99 1.09 -0.35", "H 0.46 -1.91 -0.82", "H 0.95 0.85 -2.13", "Al 0.04 -1.11 -3.05", "H -2.01 -1.02 -1.87", "H 6.29 0.16 -0.52", "O 0.98 0.55 -3.06", "O 0.68 -2.87 -3.07", "O -1.80 -1.39 -2.74", "H 4.07 3.01 -0.89", "O 5.61 -0.04 -1.17", "O 6.48 2.18 -3.02", "O 2.16 3.15 -3.46", "H 5.74 -1.85 -1.61", "O 7.22 3.71 -0.67", "O -1.94 0.78 -4.41", "O 3.77 0.53 -3.17", "O 4.67 2.83 -1.61", "Al 5.19 1.21 -2.29", "Al 2.44 1.48 -3.92"]}, "run_times": ["the ground state of a slab in VASP, in PBEsol and then r²SCAN and then HSE06, with its answer to a field (124 atoms): 669 s on 16 vCPUs (AMD EPYC).", "a core hole of a slab in VASP, in PBEsol and then r²SCAN and then HSE06, 4 runs (124 atoms): 400 to 706 s each on 16 vCPUs (AMD EPYC, Intel Xeon)."]}